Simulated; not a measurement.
{"formula": "C12H13ClN2O4", "space_group": "P-1", "property": "electric field gradients and quadrupole couplings", "method": {"name": "r²SCAN+rVV10", "program": "dft", "known_error": "In our tests on 74 crystals, 83 quadrupole couplings of various elements lay typically 10% from the measured ones, and within 25% four times in five, though small ones can be far off."}, "notes": ["The gradients are for atoms at rest. Vzz is the tensor's principal value of largest size. A coupling is the size of eQVzz/h, for the isotope's tabulated quadrupole moment Q (Stone, IAEA, INDC(NDS)-0833, 2021). A site's number counts its element's sites in the structure's order.", "Our tests had no ²H, and no ¹⁴N in a molecule. Where water or a CH₃, NH₃ or NH₄ group turns, a measured coupling is an average, and can be far smaller."], "caution": "Some of these results are doubtful; see the notes after them.", "values": {"sites": {"C1": {"Vzz_1e21_V_per_m2": 3.27, "asymmetry": 0.56}, "C2": {"Vzz_1e21_V_per_m2": 3.3, "asymmetry": 0.1}, "C3": {"Vzz_1e21_V_per_m2": 3.54, "asymmetry": 0.21}, "C4": {"Vzz_1e21_V_per_m2": 1.58, "asymmetry": 0.69}, "C5": {"Vzz_1e21_V_per_m2": 2.58, "asymmetry": 0.21}, "C6": {"Vzz_1e21_V_per_m2": -2.79, "asymmetry": 0.36}, "C7": {"Vzz_1e21_V_per_m2": -3.35, "asymmetry": 0.83}, "C8": {"Vzz_1e21_V_per_m2": -2.43, "asymmetry": 0.63}, "C9": {"Vzz_1e21_V_per_m2": 2.18, "asymmetry": 0.18}, "C10": {"Vzz_1e21_V_per_m2": -2.5, "asymmetry": 0.34}, "C11": {"Vzz_1e21_V_per_m2": 2.73, "asymmetry": 0.21}, "C12": {"Vzz_1e21_V_per_m2": 4.42, "asymmetry": 0.22}, "H1": {"Vzz_1e21_V_per_m2": 3.68, "asymmetry": 0.12, "isotope": "2H", "quadrupole_coupling_size_MHz": 0.254, "highest_NQR_line_MHz": 0.198}, "H2": {"Vzz_1e21_V_per_m2": 3.74, "asymmetry": 0.13, "isotope": "2H", "quadrupole_coupling_size_MHz": 0.259, "highest_NQR_line_MHz": 0.202}, "H3": {"Vzz_1e21_V_per_m2": 2.79, "asymmetry": 0.07, "isotope": "2H", "quadrupole_coupling_size_MHz": 0.193, "highest_NQR_line_MHz": 0.148}, "H4": {"Vzz_1e21_V_per_m2": 2.86, "asymmetry": 0.04, "isotope": "2H", "quadrupole_coupling_size_MHz": 0.197, "highest_NQR_line_MHz": 0.15}, "H5": {"Vzz_1e21_V_per_m2": 2.87, "asymmetry": 0.03, "isotope": "2H", "quadrupole_coupling_size_MHz": 0.198, "highest_NQR_line_MHz": 0.15}, "H6": {"Vzz_1e21_V_per_m2": 2.82, "asymmetry": 0.11, "isotope": "2H", "quadrupole_coupling_size_MHz": 0.195, "highest_NQR_line_MHz": 0.151}, "H7": {"Vzz_1e21_V_per_m2": 2.63, "asymmetry": 0.18, "isotope": "2H", "quadrupole_coupling_size_MHz": 0.182, "highest_NQR_line_MHz": 0.145}, "H8": {"Vzz_1e21_V_per_m2": 2.75, "asymmetry": 0.07, "isotope": "2H", "quadrupole_coupling_size_MHz": 0.19, "highest_NQR_line_MHz": 0.146}, "H9": {"Vzz_1e21_V_per_m2": 2.85, "asymmetry": 0.07, "isotope": "2H", "quadrupole_coupling_size_MHz": 0.197, "highest_NQR_line_MHz": 0.151}, "H10": {"Vzz_1e21_V_per_m2": 2.71, "asymmetry": 0.02, "isotope": "2H", "quadrupole_coupling_size_MHz": 0.187, "highest_NQR_line_MHz": 0.141}, "H11": {"Vzz_1e21_V_per_m2": 2.94, "asymmetry": 0.11, "isotope": "2H", "quadrupole_coupling_size_MHz": 0.203, "highest_NQR_line_MHz": 0.158}, "H12": {"Vzz_1e21_V_per_m2": 3.75, "asymmetry": 0.13, "isotope": "2H", "quadrupole_coupling_size_MHz": 0.259, "highest_NQR_line_MHz": 0.203}, "H13": {"Vzz_1e21_V_per_m2": 3.8, "asymmetry": 0.12, "isotope": "2H", "quadrupole_coupling_size_MHz": 0.263, "highest_NQR_line_MHz": 0.205}, "O1": {"Vzz_1e21_V_per_m2": -13.8, "asymmetry": 0.79, "isotope": "17O", "quadrupole_coupling_size_MHz": 8.57, "highest_NQR_line_MHz": 2.34}, "O2": {"Vzz_1e21_V_per_m2": 15.4, "asymmetry": 0.91, "isotope": "17O", "quadrupole_coupling_size_MHz": 9.54, "highest_NQR_line_MHz": 2.56}, "O3": {"Vzz_1e21_V_per_m2": 15.2, "asymmetry": 0.55, "isotope": "17O", "quadrupole_coupling_size_MHz": 9.4, "highest_NQR_line_MHz": 2.68}, "O4": {"Vzz_1e21_V_per_m2": -14.9, "asymmetry": 0.73, "isotope": "17O", "quadrupole_coupling_size_MHz": 9.22, "highest_NQR_line_MHz": 2.55}, "N1": {"Vzz_1e21_V_per_m2": -9.37, "asymmetry": 0.24, "isotope": "14N", "quadrupole_coupling_size_MHz": 4.63, "highest_NQR_line_MHz": 3.75}, "N2": {"Vzz_1e21_V_per_m2": 2.21, "asymmetry": 0.6, "isotope": "14N", "quadrupole_coupling_size_MHz": 1.09, "highest_NQR_line_MHz": 0.984}, "Cl": {"Vzz_1e21_V_per_m2": 2.05, "asymmetry": 0.63, "Vzz_axis": "towards a neighbouring H", "isotope": "35Cl", "quadrupole_coupling_size_MHz": 4.06, "highest_NQR_line_MHz": 2.16}}}, "structure": {"cell": {"a": 7.532, "b": 8.586, "c": 9.51, "alpha": 86.85, "beta": 87.05, "gamma": 73.18}, "sites": [["C", "2i", 0.1512, 0.1934, 0.0519], ["C", "2i", 0.1616, 0.222, 0.9052], ["C", "2i", 0.2056, 0.3585, 0.8517], ["C", "2i", 0.2281, 0.425, 0.0909], ["C", "2i", 0.2414, 0.4661, 0.9456], ["C", "2i", 0.2623, 0.5326, 0.1877], ["C", "2i", 0.284, 0.5893, 0.4257], ["C", "2i", 0.2874, 0.6107, 0.898], ["C", "2i", 0.3101, 0.6745, 0.1412], ["C", "2i", 0.3236, 0.7123, 0.9934], ["C", "2i", 0.3355, 0.7285, 0.3853], ["C", "2i", 0.3481, 0.7713, 0.2436], ["H", "2i", 0.0251, 0.1176, 0.3639], ["H", "2i", 0.0937, 1.0043, 0.6263], ["H", "2i", 0.1142, 0.0873, 0.0958], ["H", "2i", 0.1328, 0.1367, 0.8362], ["H", "2i", 0.2124, 0.3839, 0.7392], ["H", "2i", 0.2148, 0.3935, 0.3587], ["H", "2i", 0.2272, 0.7548, 0.7309], ["H", "2i", 0.2696, 0.5491, 0.5344], ["H", "2i", 0.3647, 0.8013, 0.4656], ["H", "2i", 0.3891, 0.8791, 0.2103], ["H", "2i", 0.4045, 0.8605, 0.8562], ["H", "2i", 0.393, 1.0184, 0.6417], ["H", "2i", 0.4144, 0.1133, 0.3522], ["O", "2i", 0.0644, 0.9189, 0.6867], ["O", "2i", 0.3007, 0.6406, 0.7573], ["O", "2i", 0.372, 0.8477, 0.9578], ["O", "2i", 0.4716, 0.934, 0.7024], ["N", "2i", 0.1829, 0.2918, 0.1431], ["N", "2i", 0.2503, 0.4979, 0.3277], ["Cl", "2i", 0.1898, 0.1974, 0.5157]], "relaxed_in": "r²SCAN+rVV10", "starting_structure": "a measured one from the Crystallography Open Database"}, "ground_state": {"method": "r²SCAN+rVV10", "program": "dft", "energy_above_hull_meV_per_atom": 181, "magnetic_order": "none"}, "notes_on_the_results": {"notes": ["By Löwdin's projections, Cl's p orbital along the axis of Vzz holds 1.85 electrons, and the two across it 1.90 each on average. These counts move charge from anions to cations, so they compare only between sites with like neighbours, and to about 0.03 electron. In our tests an imbalance of under 0.2 electron followed the gradient poorly.", "Where the asymmetry is near 1, Vzz's sign and axis say little.", "The remaining notes are on the crystal's structure and ground state.", "Its volume ends 6% smaller than in the measured structure from which it began. The calculation leaves out thermal and zero-point expansion.", "In our tests on crystals of molecules, so narrow a gap in r²SCAN+rVV10 was typically 25 to 40% narrower than HSE06's, which may itself be too narrow."]}, "run_times": {"this_property": ["r²SCAN+rVV10 single point with electric field gradients (64 atoms, 72 k-points): 36 s on 16 vCPUs (Intel Xeon).", "r²SCAN+rVV10 single point (64 atoms, 72 k-points): 69 s on 16 vCPUs (Intel Xeon).", "Together these used 28 vCPU-minutes."]}}